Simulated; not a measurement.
{"title": "HCl adding across the Si–N back bond (to *NH) of (*N)₂(*NH)SiCl, on β-Si₃N₄(0001) with 6.0 Cl and 6.0 NH per nm²", "sort": "addition across a back bond", "process": "chemical etching, by neutral molecules or atoms in a vacuum, with no ions, light or solvent", "equation": "(*N)₂(*NH)SiCl + HCl(g) → (*N)₂SiCl₂···*NH₂", "notation": "A star marks an atom that is bound to the rest of the solid, a dot a dangling bond, and (g) one molecule or atom in the gas.", "surface": "β-Si₃N₄(0001) with 6.0 Cl and 6.0 NH per nm².", "molecules": ["HCl, hydrogen chloride"], "series": [{"series": "A molecule breaks one of a surface atom's bonds (the proton's relay: none; the surface: β-Si₃N₄(0001) with 6.0 Cl and 6.0 NH per nm²; the site: 1; the bond: to *NH (a back bond); the atom's end groups: Cl; the atom's bonds to the solid: 3)", "what_changes": "the etchant", "here": "HCl"}, {"series": "A molecule breaks one of a surface atom's bonds (the etchant: HCl; the surface: β-Si₃N₄(0001) with 6.0 Cl and 6.0 NH per nm²; the site: 1; the bond: to *NH (a back bond); the atom's end groups: Cl; the atom's bonds to the solid: 3)", "what_changes": "the proton's relay", "here": "none"}, {"series": "A molecule breaks one of a surface atom's bonds (the etchant: HCl; the proton's relay: none; the surface: β-Si₃N₄(0001) with 6.0 Cl and 6.0 NH per nm²; the site: 1; the atom's end groups: Cl; the atom's bonds to the solid: 3; the kind of bond: one to the solid)", "what_changes": "the bond", "here": "to *NH (a back bond)"}, {"series": "A molecule breaks one of a surface atom's bonds (the etchant: HCl; the proton's relay: none; the atom's end groups: Cl; the atom's bonds to the solid: 3; the kind of bond: one to the solid)", "what_changes": "the surface and its site, and where an atom has unlike bonds the one that breaks", "here": "β-Si₃N₄(0001) with 6.0 Cl and 6.0 NH per nm²; site 1; (*N)₂(*NH)SiCl; bond to *NH (a back bond)"}, {"series": "A molecule breaks one of a surface atom's bonds (the etchant: HCl; the proton's relay: none; the surface: β-Si₃N₄(0001) with 6.0 Cl and 6.0 NH per nm²; the site: 1; the atom's end groups at first: Cl; the kind of bond: one to the solid; the earlier steps' gas: HCl)", "what_changes": "the number of earlier steps on that atom, and where an atom has unlike bonds the one that breaks", "here": "0, (*N)₂(*NH)SiCl, bond to *NH (a back bond)"}, {"series": "A molecule breaks one of a surface atom's bonds (the etchant: HX; the proton's relay: none; the surface: β-Si₃N₄(0001) with 6.0 X and 6.0 NH per nm²; the site: 1; the bond: to *NH (a back bond); the atom's end groups: X; the atom's bonds to the solid: 3)", "what_changes": "the halogen X", "here": "Cl"}], "method": {"slab": "The slab was cut from the bulk crystal, with five atomic planes. Its lowest layers are held at the bulk's places, and their cut bonds are capped with H. Its top was annealed with the learned potential PET-MAD-S 1.6, and r²SCAN+rVV10 then chose among several forms. For this record DFT relaxed all but the 60 held atoms of the slab's 141 (Si₄₅N₆₀H₂₇Cl₉), in a periodic cell of 13.16 by 13.16 Å at 120° (1.50 nm²) that is 25 Å high. The cell's sides and the held atoms' places were set beforehand, with our DFT code, another plane-wave PAW code.", "dft": "Plane-wave PAW DFT in VASP 6.6.1, with a cutoff of 500 eV, the Γ point alone, Gaussian smearing of 0.01 eV and a dipole correction. Each gas is one molecule in a box, at the same cutoff. The PAW datasets are VASP's Cl_h, H_GW, N_GW_new and Si, whose projectors are applied in real space on slabs. Structures were converged on r²SCAN+rVV10's own forces, to 0.03 eV/Å unless a doubt says otherwise, by our optimiser, in which a learned potential only chooses the next point. Each energy is then a single point from a fresh start, with its total moment held at a whole number. Where a closed shell on a slab had orbitals that polarise easily, or a narrow gap, a start with opposed moments was tried too, and a triplet if that won, if the gap was narrow or, in r²SCAN+rVV10, if one atom had filled and empty levels close together. A molecule with a small gap was tried at other total moments. Other methods began from r²SCAN+rVV10's moments, and on a slab kept an open shell's total. The lowest state is given, and that search can miss a lower one. The values in HSE06-D3(BJ), rev-vdW-DF2 and RPBE are such single points on r²SCAN+rVV10's structures, and not those methods' own minima or saddles. RPBE has no dispersion term, so can put a state that dispersion binds, as it does a large adsorbed molecule, far too high. Short launches in RPBE start each run, seed its spins, and print the charges of r²SCAN+rVV10's orbitals, which they then hold still. Their energies and forces, of which VASP can warn, aren't used. HSE06's exact exchange is on VASP's coarser grid (PRECFOCK = Fast), which by an estimate puts about 1% of such cases off by 0.02 to 0.05 eV, or over 10% of a small value.", "search": "Paths were searched with the potential PET-MAD (PET-MAD-S 1.6, learned from r²SCAN without spin), with D3(BJ) added. From 1 choice of reacting atoms it relaxed 97 poses with the bonds half made, tried to climb from 3 of them to saddles, and drove the bonds from 10 other starts, and found 3 paths, repeats included. 3 of the lowest paths were then tried in DFT. The record gives one that runs downhill from the gas if there is one, and otherwise the lowest, preferring those without side reactions. Each saddle has a negative curvature in DFT, and was followed down on both sides. A lower path, or another reaction altogether, may exist. Any barrier between the gas and the path's start wasn't searched for in DFT. Beside those counts, a second search from 23 new starts, with another learned potential, offered DFT one further path. The lowest product was also sought by a second search, from new starts.", "clusters": "A value “on a cluster” is the slab's in HSE06-D3(BJ), plus the named method's less HSE06-D3(BJ)'s on H9Cl2N3Si2, which is cut from each structure around the reacting atoms, with H on its 7 cut bonds. A gas is its own cluster. Those runs are PySCF's, all-electron and scalar-relativistic (X2C), with density fitting and no counterpoise correction. The functionals are in x2c-TZVPPall with added diffuse functions, and the VV10 and rVV10 terms are evaluated on densities that were converged without them. CCSD(T) is on restricted Hartree–Fock orbitals in x2c-TZVPPall, with a frozen core, and without the empty natural orbitals that MP2 and HSE06 hardly fill. MP2 adds those orbitals and the step to x2c-QZVPPall with diffuse functions, without extrapolating. Whatever the cluster leaves out, such as most of a molecule's binding by dispersion, stays the hybrid's. As a test of the cut, the change from r²SCAN+rVV10 to HSE06-D3(BJ) in the barrier differs by 0.03 eV between cluster and slab, or 2% of that value. In six steps of deposition, ωB97M-V's values on a cluster lay a mean 0.07 eV (6%) from its values on the whole slab in our DFT code, mostly binding more, and 0.19 eV (25%) for one adsorption.", "zero_point_terms": "They are harmonic, from the vibrations of 9 atoms at and around the reacting bonds, with all the others held. DFT's are from central differences of 0.03 Å, which soften the turning of an X–H, so that a free H₂'s or HF's reads up to about 200i cm⁻¹. "}, "known_errors": ["Where 17 saddles from the same search were set against experiments, mostly for small molecules on silicon and metals, r²SCAN+rVV10's energy from the gas was off by 0.38 eV on average (70% of their mean size), and too low in 16. Against seven measured activation energies of eliminations from silanes, halodisilanes and germanes in the gas, r²SCAN+rVV10 with zero-point terms was off by 0.18 eV on average (8%), and missed our mark on the changes between like reactions (0.28 eV off, or about 100% of their mean size). On those molecules ωB97M-V (7%) and CCSD(T) (5%) met our marks. The highest step of one atom's removal didn't predict the measured activation energies of eight whole etches of Si and SiO₂, and missed our mark. Three of those, all by halogens or their atoms, had a stage for which no path to a stable product was found, and the other five were off by 0.8 eV on average (about 80%). These checks, and any counts of repeated searches, are from calculations in our DFT code, another code. The quickest 26 of 28 steps that were searched afresh in both codes had the same sort of outcome, though in one a search found only a part of the path. Their r²SCAN+rVV10 barriers and other energies differed by a mean 0.018 eV (under 2%), and by at most 0.05 eV but for two reaction energies (0.13 and 0.28 eV), whose searches probably found different products. The other 2 weren't compared.", "In a random 44 steps with a whole barrier, a harder search from another seed moved that by a mean 0.04 eV (3%), and lowered no highest saddle by over 0.05 eV, but in two it found only a barrier 0.3 or 0.5 eV (5 or 48%) higher. Of eight with a partial or stray path, it lowered one by 1.05 eV (75% of those barriers' mean). Of 11 with no barrier, it gave a saddle in one. ", "Energies are electronic ones, extrapolated to no smearing, with no zero-point, thermal or entropy terms and no spin–orbit coupling. They hold for this slab and coverage, and the slab's size wasn't varied for this case."], "reacting_bonds": {"mechanism_searched": "The reacting Si atom gains Cl, and its N gains H. The learned potential found no product in which those two stay apart, so they may keep a dative bond (···).", "site_and_mechanism": "directly", "bonds_to_form": ["Si85–Cl142", "N99–H143"], "bonds_to_break": ["Cl142–H143"], "bonds_free_to_break_or_stay": ["Si85–N99"]}, "outcome": "One saddle was found on the path.", "values": [{"quantity": "barrier", "definition": "The energy of the saddle less that of the adsorbed complex. The path itself starts 0.03 eV above the latter, and no barrier between those two was calculated.", "eV": {"r²SCAN+rVV10": 2.0, "CCSD(T) on a cluster": 2.13, "HSE06-D3(BJ)": 1.99, "rev-vdW-DF2": 1.89, "RPBE": 2.44, "ωB97M-V on a cluster": 2.04}, "agreement": "The slab's 3 methods with dispersion span 0.11 eV, or 6% of r²SCAN+rVV10's value.", "zero_point_term_to_add_eV": {"r²SCAN+rVV10": 0.11}}, {"quantity": "saddle's energy from the gas", "definition": "The energy of the saddle less that of the reactants apart. It's negative where the saddle lies below the gas's level.", "eV": {"r²SCAN+rVV10": 1.83, "CCSD(T) on a cluster": 1.97, "HSE06-D3(BJ)": 1.8, "rev-vdW-DF2": 1.74, "RPBE": 2.48, "ωB97M-V on a cluster": 1.88}, "agreement": "The slab's 3 methods with dispersion agree on the sign, and span 0.09 eV, or 5% of r²SCAN+rVV10's value. RPBE, without dispersion, has the same sign as r²SCAN+rVV10.", "zero_point_term_to_add_eV": {"r²SCAN+rVV10": 0.14}}, {"quantity": "reverse barrier", "definition": "The energy of the saddle less that of the path's end.", "eV": {"r²SCAN+rVV10": 0.07, "CCSD(T) on a cluster": 0.1, "HSE06-D3(BJ)": 0.08, "rev-vdW-DF2": 0.08, "RPBE": 0.03, "ωB97M-V on a cluster": 0.08}, "agreement": "The slab's 3 methods with dispersion span 0.01 eV.", "zero_point_term_to_add_eV": {"r²SCAN+rVV10": -0.03}}, {"quantity": "largest rise", "definition": "Each method's own largest rise from one state to a later one, between the reactants and the products, among the states that it calculated. In r²SCAN+rVV10 it's from the adsorbed complex to the saddle.", "eV": {"r²SCAN+rVV10": 2.0, "CCSD(T) on a cluster": 2.13, "HSE06-D3(BJ)": 1.99, "rev-vdW-DF2": 1.89, "RPBE": 2.48, "ωB97M-V on a cluster": 2.04}, "agreement": "The slab's 3 methods with dispersion span 0.11 eV, or 6% of r²SCAN+rVV10's value.", "zero_point_term_to_add_eV": {"r²SCAN+rVV10": 0.11}}, {"quantity": "adsorption energy", "definition": "The energy of the adsorbed complex less that of the reactants apart. It's negative where the gas binds, before it reacts. Only places near the reacting sites were searched.", "eV": {"r²SCAN+rVV10": -0.17, "CCSD(T) on a cluster": -0.16, "HSE06-D3(BJ)": -0.19, "rev-vdW-DF2": -0.16, "RPBE": 0.04, "ωB97M-V on a cluster": -0.16}, "agreement": "The slab's 3 methods with dispersion agree on the sign, and span 0.03 eV, or 18% of r²SCAN+rVV10's value. RPBE, without dispersion, has the opposite sign to r²SCAN+rVV10.", "zero_point_term_to_add_eV": {"r²SCAN+rVV10": 0.03}}, {"quantity": "reaction energy", "definition": "The energy of the path's end less that of the reactants apart. It's negative where the step releases energy. The product is the minimum in which this path ends, and may not be the lowest.", "eV": {"r²SCAN+rVV10": 1.76, "CCSD(T) on a cluster": 1.87, "HSE06-D3(BJ)": 1.72, "rev-vdW-DF2": 1.66, "RPBE": 2.46, "ωB97M-V on a cluster": 1.8}, "agreement": "The slab's 3 methods with dispersion agree on the sign, and span 0.10 eV, or 6% of r²SCAN+rVV10's value. RPBE, without dispersion, has the same sign as r²SCAN+rVV10.", "zero_point_term_to_add_eV": {"r²SCAN+rVV10": 0.17}}], "rate_constants": {"about": "log₁₀ of rates in s⁻¹ over one saddle at one site, by harmonic transition-state theory. Each takes its method's energies, and r²SCAN+rVV10's quantum vibrations of the atoms that the zero-point terms cover, with those under 50 cm⁻¹ raised to that. The spread is that of the methods with dispersion. It isn't the whole error, since tunnelling, other paths, anharmonic motion and the other atoms' entropy are left out. None is given where a barrier is too low for the theory, or from a molecule that the method binds by under 3kT. They haven't been checked against measurements, and aren't rates of growth or etching.", "tables": [{"of": "From the gas over the saddle. It's for a free site and an ideal gas at 1 Torr, and holds while adsorbed molecules mostly desorb again. None is given where they would mostly fill the site.", "rates": [{"celsius": 25, "log10_per_second": {"r²SCAN+rVV10": -31.0, "CCSD(T) on a cluster": -33.4, "HSE06-D3(BJ)": -30.6, "rev-vdW-DF2": -29.5, "RPBE": -42.1, "ωB97M-V on a cluster": -31.9}, "spread_in_decades": 3.9}, {"celsius": 250, "log10_per_second": {"r²SCAN+rVV10": -16.9, "CCSD(T) on a cluster": -18.3, "HSE06-D3(BJ)": -16.7, "rev-vdW-DF2": -16.0, "RPBE": -23.2, "ωB97M-V on a cluster": -17.4}, "spread_in_decades": 2.3}, {"celsius": 600, "log10_per_second": {"r²SCAN+rVV10": -9.3, "CCSD(T) on a cluster": -10.2, "HSE06-D3(BJ)": -9.2, "rev-vdW-DF2": -8.8, "RPBE": -13.1, "ωB97M-V on a cluster": -9.6}, "spread_in_decades": 1.4}]}, {"of": "From the adsorbed complex over the saddle. The molecule can desorb instead, so this doesn't rank gases by how readily they react.", "rates": [{"celsius": 25, "log10_per_second": {"r²SCAN+rVV10": -24.6, "CCSD(T) on a cluster": -26.9, "HSE06-D3(BJ)": -24.5, "rev-vdW-DF2": -22.9, "RPBE": null, "ωB97M-V on a cluster": -25.4}, "spread_in_decades": 4.0}, {"celsius": 250, "log10_per_second": {"r²SCAN+rVV10": -9.6, "CCSD(T) on a cluster": null, "HSE06-D3(BJ)": -9.6, "rev-vdW-DF2": null, "RPBE": null, "ωB97M-V on a cluster": null}}]}, {"of": "Backwards from the path's end over the saddle.", "rates": [{"celsius": 25, "log10_per_second": {"r²SCAN+rVV10": 11.8, "CCSD(T) on a cluster": 11.3, "HSE06-D3(BJ)": 11.6, "rev-vdW-DF2": 11.6, "RPBE": null, "ωB97M-V on a cluster": 11.6}, "spread_in_decades": 0.5}, {"celsius": 250, "log10_per_second": {"r²SCAN+rVV10": null, "CCSD(T) on a cluster": 11.9, "HSE06-D3(BJ)": 12.1, "rev-vdW-DF2": 12.1, "RPBE": null, "ωB97M-V on a cluster": 12.0}}, {"celsius": 600, "log10_per_second": {"r²SCAN+rVV10": 12.4, "CCSD(T) on a cluster": 12.2, "HSE06-D3(BJ)": 12.3, "rev-vdW-DF2": 12.3, "RPBE": null, "ωB97M-V on a cluster": 12.3}, "spread_in_decades": 0.2}]}]}, "notes": ["A separate search over sites and conformers found no product of this equation alone that lies more than 0.05 eV below this path's."], "states": {"about": "All of these are r²SCAN+rVV10's, unless a key names another method. An atom's number is its place in the cell, and a bonded neighbour is any atom within about 1.3 times the sum of the covalent radii, which at a saddle can be a mere contact. Energies count from the surface before the step, with any arriving gas far away. An imaginary wavenumber is from DFT's curvature along a direction that the optimiser's model gave, so its size is roughly a lower limit. Stiff vibrations are the harmonic ones above 1300 cm⁻¹, of the atoms around the reacting bonds alone. A slab's gap and edges are those of the whole thin slab at its k-points, surface states and underside included, so they aren't the material's own. Where a molecule has no bound empty level, its LUMO is a state of its box. The dipole is the whole cell's, and is positive where its positive end is on top. Bader's charges are from VASP's smooth valence density, in basins that critic2 found, and in tests lay up to 0.23 e from those of our DFT code (about 6% of Si's, and 10% of H's). ", "in_order": [{"state": "the surface before the step", "is": "a minimum", "lengths_Å": {"Si85–N99": 1.69}, "stiff_vibrations_per_cm": [3522], "bonded_neighbours_Å": {"Si85": "N99 1.69, N94 1.71, N79 1.73, Cl133 2.07", "N99": "H132 1.01, Si85 1.69, Si72 1.70"}, "bader_charges_e": {"Si85": 3.06, "N99": -2.02}, "gap_eV": {"r²SCAN+rVV10": 4.57, "HSE06-D3(BJ)": 4.97}, "band_edges_from_the_vacuum_eV": {"r²SCAN+rVV10": {"highest_filled": -6.42, "lowest_empty": -1.85}, "HSE06-D3(BJ)": {"highest_filled": -7.06, "lowest_empty": -2.09}}, "dipole_e_Å": -1.08, "angles_deg": {"Si85–N99–Si72": 129}}, {"state": "the arriving gas", "is": "a molecule of HCl", "lengths_Å": {"Cl142–H143": 1.28}, "stiff_vibrations_per_cm": [2979], "bonded_neighbours_Å": {"Cl142": "H143 1.28", "H143": "Cl142 1.28"}, "bader_charges_e": {"Cl142": -0.3, "H143": 0.3}, "homo_lumo_gap_eV": {"r²SCAN+rVV10": 7.79, "HSE06-D3(BJ)": 8.3}}, {"state": "the adsorbed complex", "is": "a minimum off the path, the lowest that was found with the gas whole, which may lie at another site", "energy_eV": -0.17, "lengths_Å": {"Cl142–H143": 1.28, "H143–Cl133": 2.51, "Cl142–Cl137": 3.65}, "stiff_vibrations_per_cm": [2876, 3514], "bonded_neighbours_Å": {"Cl133": "Si85 2.08", "Cl137": "Si89 2.06", "Cl142": "H143 1.28", "H143": "Cl142 1.28"}, "bader_charges_e": {"Cl133": -0.76, "Cl137": -0.76, "Cl142": -0.32, "H143": 0.31, "sum over the atoms from the gas": -0.01}, "gap_eV": {"r²SCAN+rVV10": 4.58, "HSE06-D3(BJ)": 4.99}, "dipole_e_Å": -1.27}, {"state": "the path's start", "is": "a minimum", "energy_eV": -0.13, "lengths_Å": {"Si85–Cl142": 5.82, "N99–H143": 4.16, "Cl142–H143": 1.28, "Si85–N99": 1.69}}, {"state": "the saddle", "is": "a saddle", "energy_eV": 1.83, "lengths_Å": {"Si85–Cl142": 2.62, "N99–H143": 1.05, "Cl142–H143": 2.06, "Si85–N99": 1.85}, "angles_deg": {"H143–Cl142–Si85": 57, "N99–Si85–Cl142": 73, "Cl142–H143–N99": 120, "Si85–N99–H143": 101}, "stiff_vibrations_per_cm": [1523, 3001, 3328], "bonded_neighbours_Å": {"Si85": "N94 1.70, N79 1.81, N99 1.85, Cl133 2.11, Cl142 2.62", "N99": "H132 1.03, H143 1.05, Si72 1.81, Si85 1.85", "Cl142": "Si85 2.62", "H143": "N99 1.05"}, "bader_charges_e": {"Si85": 2.97, "N99": -1.82, "Cl142": -0.71, "H143": 0.53, "sum over the atoms from the gas": -0.18}, "gap_eV": {"r²SCAN+rVV10": 4.01, "HSE06-D3(BJ)": 4.36}, "dipole_e_Å": -1.54}, {"state": "the path's end", "is": "a minimum", "energy_eV": 1.76, "lengths_Å": {"Si85–Cl142": 2.28, "N99–H143": 1.03, "Cl142–H143": 2.35, "Si85–N99": 1.92}, "stiff_vibrations_per_cm": [1531, 3315, 3329], "bonded_neighbours_Å": {"Si85": "N94 1.72, N79 1.84, N99 1.92, Cl133 2.20, Cl142 2.28", "N99": "H132 1.03, H143 1.03, Si72 1.79, Si85 1.92", "Cl142": "Si85 2.28", "H143": "N99 1.03"}, "bader_charges_e": {"Si85": 2.96, "N99": -1.77, "Cl142": -0.72, "H143": 0.48, "sum over the atoms from the gas": -0.24}, "gap_eV": {"r²SCAN+rVV10": 4.3, "HSE06-D3(BJ)": 4.86}, "dipole_e_Å": -1.34}]}, "structures": {"about": "Positions in Å of the reacting groups and the atoms that hold them, with the vacuum along +z. The minima and saddles are r²SCAN+rVV10's. The slab is periodic in its plane, so two bonded atoms may be printed a cell apart.", "the path's start": "Si72 -1.16 2.41 11.55; N79 1.99 1.38 11.55; Si85 1.53 2.22 12.99; N94 2.19 3.80 13.06; N99 -0.14 2.39 12.92; H132 -0.62 2.61 13.79; Cl133 2.03 1.35 14.80; Cl142 -2.01 3.70 17.36; H143 -0.84 3.59 16.84", "the saddle": "Si72 -1.19 2.39 11.51; N79 1.98 1.40 11.64; Si85 1.67 2.18 13.24; N94 2.17 3.81 13.12; N99 -0.16 2.16 12.98; H132 -0.35 1.20 13.28; Cl133 2.89 1.09 14.57; Cl142 0.56 2.51 15.59; H143 -0.49 2.67 13.83", "the path's end": "Si72 -1.20 2.41 11.49; N79 1.95 1.39 11.67; Si85 1.69 2.14 13.34; N94 2.21 3.77 13.13; N99 -0.18 2.30 12.95; H132 -0.48 1.43 13.41; Cl133 3.20 1.03 14.48; Cl142 0.79 2.16 15.43; H143 -0.52 2.97 13.66"}, "notes_on_the_results": {"doubts": ["The crystal's own narrow channels run straight through the slab, to its held back. Its lowest empty level lies at its back."]}, "run_times": ["search for the lowest product with the learned potential PET-MAD and D3(BJ), 2 runs (143 atoms): 520 to 611 s each on 16 vCPUs (AMD EPYC).", "search for the step's paths with the learned potential PET-MAD and D3(BJ) (143 atoms): 4,651 s on 16 vCPUs (AMD EPYC).", "starts for a second search with the learned potential PET-MAD and D3(BJ) (143 atoms): 418 s on 8 vCPUs (AMD EPYC).", "searches for saddles and their ends with a learned potential, and not DFT (143 atoms): 66 s on one shared H100.", "single points on a second search's paths with the learned potential PET-MAD and D3(BJ) (143 atoms): 67 s on 4 vCPUs (AMD EPYC).", "first guesses at the step's saddles with the learned potential PET-MAD and D3(BJ) (143 atoms): 443 s on 16 vCPUs (AMD EPYC).", "relaxations with a learned potential, and not DFT (143 atoms): 31 s on one shared H100.", "checks of the proposed structures with the learned potential PET-MAD and D3(BJ) (143 atoms): 20 s on 8 vCPUs (AMD EPYC).", "single points of a molecule or a capped cluster in HSE06-D3(BJ), ωB97M-V, r²SCAN+rVV10, in a triple-zeta basis, in PySCF, 5 runs (2 to 16 atoms): 6 to 127 s each on 8 vCPUs (AMD EPYC).", "CCSD(T) of a molecule or a capped cluster in a triple-zeta basis, with MP2 in a quadruple-zeta one, in PySCF, 2 runs (2 to 14 atoms): 8 to 169 s each on 8 vCPUs (AMD EPYC).", "CCSD(T) of a molecule or a capped cluster in a triple-zeta basis, with MP2 in a quadruple-zeta one, in PySCF, 3 runs (16 atoms): 210 to 301 s each on 16 vCPUs (AMD EPYC, Intel Xeon)."]}